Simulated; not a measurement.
{"what": "The passage of one Au atom through monolayer h-BN with a single N vacancy.", "series": ["Metals through monolayer h-BN with a single N vacancy (the metal changes)", "Au through openings in monolayer h-BN (the opening changes)"], "method": "Plane-wave PAW DFT in our DFT code, with a smooth cutoff about 510 eV, Gaussian smearing of 0.01 eV, a dipole correction and a search for lower electronic states at each minimum and top. Structures, and every value that names no other method, are from r²SCAN+rVV10 on Γ alone, at its own lattice constant. The values of HSE06+rVV10, rev-vdW-DF2, RPBE are single points at those structures, and not their own minima or saddles. HSE06's rVV10 has our DFT code's own fitted damping. RPBE has no dispersion. The periodic cell is neutral, with one guest, and the sheet free-standing, with no substrate, metal film or field. Energies are static, with no zero-point or thermal terms, and with collinear spin and no spin–orbit coupling.", "search": "The learned potential PET-MAD-S 1.6 proposed the structures: it dropped the atom on up to ten spots of each face (or of one, where they're alike) and put it at 16 random places in the sheet, all within 2.3 Å of the defect's middle, and relaxed 15 ways through, of which 3 had their minima relaxed in DFT. The minima and tops given here were then relaxed in r²SCAN+rVV10, with every atom free and the cell fixed, the tops by a climbing elastic band. The atom was also dropped into the widest channel in r²SCAN+rVV10 itself. The path is the lowest over all those hops, which may be joined through copies by symmetry. Hops that looked far lower than the highest weren't climbed. No path was tried on which the atom stays behind in place of one of the sheet's, so a lower route may exist.", "lab_check": "The barriers are unchecked, as we found no measured one for a metal's passage through a known opening. Against related measurements, mostly on supported sheets or bulk crystals, r²SCAN+rVV10 missed two of our marks. Taking a top under the free atom's energy plus 0.3 eV as passable, it gave 4 of 5 reported outcomes (3 of them inferred with DFT's help), but not the only one that was blocked, Au at bilayer silica. For K on graphene it gave a binding 46% (0.46 eV) stronger, and a height just over 7% lower, than those on graphite, against marks of 25% and 7%. It met our marks on 6 bond lengths in graphene's holes (1.2% off on average; 4 are EXAFS fits of N-doped carbon powders) and on adatoms' sites and magnetism (5 of 6 right, but not Co's site).", "known_errors": "The search can miss a lower path or minimum. A second one, with other random starts and twice the effort, moved 5 of 58 random cases' barriers by over 0.1 eV: one down by 0.4 eV (53%), and four up by 8 to 14%. Another learned potential led DFT to a barrier over 0.1 eV lower in 2 of 27 (by 4 to 5%), and to such a deeper minimum in 1 of 28 (by 7% of its binding). Cells about twice as large moved 10 barriers by 0.05 eV on average (1.5% of their mean, but 45% of the smallest), and their binding energies by up to 7%, though the cases that depend most on the k-mesh weren't among them. In 4 cases VASP, on the same structures, differed by up to 0.02 eV in the barrier (at most 8%) and up to 0.13 eV in the binding energy (29% of that one).", "definitions": "A minimum counts if the guest has pulled none of the sheet's atoms from its place and lies within 3.1 Å of the defect's axis, or else only where no other was found. A landing is the lowest such one that an atom dropped from that side relaxed into, which can lie within the sheet, or at which the proposed paths stopped at over 0.5 Å from the middle on that side, if the way from there has the same top. A barrier is the path's top over that landing, so it leaves out the energy to get away again afterwards. The binding energy is the free atom's and the empty sheet's, less that of the deepest minimum that counts, which needn't lie on the path. A height is over the sheet's middle plane, as that lies about the atom. The solid metal is fcc Au.", "empty_sheet": {"cell": "B36N35", "unstrained_lattice_constant_A": 2.499, "faces_are_alike": false, "widest_straight_channel_radius_to_the_nuclei_A": 1.39, "buckling_A": 0.49, "cell_moment_muB": {"r²SCAN+rVV10": 1.0, "HSE06+rVV10": 1.0, "rev-vdW-DF2": 1.0, "RPBE": 1.0}, "highest_filled_and_lowest_empty_level_from_the_upper_vacuum_eV": {"r²SCAN+rVV10": [-3.67, -2.22], "HSE06+rVV10": [-3.92, -2.13]}, "about": "This is the lowest form that was found from starts near the plain cut. One whose atoms have hopped to other sites could be lower.", "largest_move_as_the_opening_relaxed_A": 0.35}, "free_atom_moment_muB": {"r²SCAN+rVV10": 1.0, "HSE06+rVV10": 1.0, "rev-vdW-DF2": 1.0, "RPBE": 1.0}, "energies": {"barrier_from_above_eV": {"r²SCAN+rVV10": 3.46, "HSE06+rVV10": 3.53, "rev-vdW-DF2": 3.62, "RPBE": 3.82}, "barrier_from_below_eV": {"r²SCAN+rVV10": 3.46, "HSE06+rVV10": 3.55, "rev-vdW-DF2": 3.62, "RPBE": 3.87}, "binding_energy_eV": {"r²SCAN+rVV10": 3.63, "HSE06+rVV10": 3.36, "rev-vdW-DF2": 3.48, "RPBE": 2.74}, "top_over_the_free_atom_eV": {"r²SCAN+rVV10": -0.17, "HSE06+rVV10": 0.18, "rev-vdW-DF2": 0.14, "RPBE": 1.12}, "deepest_minimum_over_the_solid_metal_eV": {"r²SCAN+rVV10": 0.19}, "top_over_the_solid_metal_eV": {"r²SCAN+rVV10": 3.65}, "deepest_minimum_over_an_adatom_on_the_perfect_sheet_eV": {"r²SCAN+rVV10": -3.08, "HSE06+rVV10": -3.04, "rev-vdW-DF2": -3.11, "RPBE": -2.93}, "top_over_an_adatom_on_the_perfect_sheet_eV": {"r²SCAN+rVV10": 0.38, "HSE06+rVV10": 0.51, "rev-vdW-DF2": 0.51, "RPBE": 0.93}}, "agreement": {"barrier_from_above": "The 4 functionals span 0.36 eV (10% of r²SCAN+rVV10's value), and agree on the sign.", "binding_energy": "The 4 functionals span 0.89 eV (25% of r²SCAN+rVV10's value), and agree on the sign.", "top_over_the_free_atom": "The 4 functionals span 1.29 eV (759% of r²SCAN+rVV10's value), and differ in sign."}, "rates": {"about": "log₁₀ of the passages a second of an atom at the upper landing, by Arrhenius's law with an assumed, and not calculated, attempt frequency of 10¹³ per second. It leaves out getting away on the far side, and the atom's leaving by easier ways.", "at_100_C": {"r²SCAN+rVV10": -33.7, "HSE06+rVV10": -34.7, "rev-vdW-DF2": -35.9, "RPBE": -38.6, "spread_in_decades": 4.9}, "at_400_C": {"r²SCAN+rVV10": -12.9, "HSE06+rVV10": -13.4, "rev-vdW-DF2": -14.1, "RPBE": -15.6, "spread_in_decades": 2.7}}, "landing_from_above": {"height_A": 1.84, "nearest_neighbours_A": {"B": [2.23, 2.23, 2.24]}, "guest_hirshfeld_moment_muB": 0.0, "guest_bader_charge_e": -0.59, "largest_move_of_a_sheet_atom_A": 0.53, "cell_moment_muB": {"r²SCAN+rVV10": 0.0, "HSE06+rVV10": 0.0, "rev-vdW-DF2": 0.0, "RPBE": 0.0}, "highest_filled_and_lowest_empty_level_from_the_upper_vacuum_eV": {"r²SCAN+rVV10": [-4.68, -2.06], "HSE06+rVV10": [-4.87, -1.94]}}, "landing_from_below": {"height_A": -1.91, "nearest_neighbours_A": {"B": [2.07]}, "guest_hirshfeld_moment_muB": 0.0, "guest_bader_charge_e": -0.55, "largest_move_of_a_sheet_atom_A": 0.75, "cell_moment_muB": {"r²SCAN+rVV10": 0.0, "HSE06+rVV10": 0.0, "rev-vdW-DF2": 0.0, "RPBE": 0.0}, "highest_filled_and_lowest_empty_level_from_the_upper_vacuum_eV": {"r²SCAN+rVV10": [-4.81, -2.19], "HSE06+rVV10": [-5.07, -2.07]}}, "top_of_the_path": {"height_A": -1.07, "nearest_neighbours_A": {"B": [2.01, 2.02, 2.21], "N": [2.21]}, "guest_hirshfeld_moment_muB": 0.0, "guest_bader_charge_e": -0.45, "sheet_bonds_opened": ["B–N from 1.45 to 2.28 Å"], "largest_move_of_a_sheet_atom_A": 0.87, "cell_moment_muB": {"r²SCAN+rVV10": 0.0, "HSE06+rVV10": 0.0, "rev-vdW-DF2": 0.0, "RPBE": 0.0}, "highest_filled_and_lowest_empty_level_from_the_upper_vacuum_eV": {"r²SCAN+rVV10": [-4.47, -2.79], "HSE06+rVV10": [-4.87, -2.63]}, "energy_of_bending_the_sheet_alone_eV": 5.1}, "path": {"about": "From above to below, in r²SCAN+rVV10. Energies count from the landing from above, and the images' include the smearing's entropy.", "steps": [{"minimum_eV": 0.0, "height_A": 1.84, "nearest_neighbours_A": {"B": [2.23, 2.23, 2.24]}}, {"hop": "climbed", "top_eV": 3.3, "images_height_A": [1.84, 1.94, 1.64, 1.12, 0.31, -0.0], "images_eV": [0.0, 0.03, 0.95, 3.3, 3.09, 3.07], "images_cell_moment_muB": [0, 0, 0, 0, 0, 0]}, {"minimum_eV": 3.07, "height_A": -0.0, "nearest_neighbours_A": {"B": [1.99, 2.0, 2.29], "N": [2.07]}}, {"hop": "climbed", "top_eV": 3.46, "images_height_A": [-0.0, -0.31, -0.54, -1.07, -1.85, -1.91], "images_eV": [3.07, 3.1, 3.18, 3.46, 0.06, 0.0], "images_cell_moment_muB": [0, 0, 0, 0, 0, 0]}, {"minimum_eV": 0.0, "height_A": -1.91, "nearest_neighbours_A": {"B": [2.07]}}], "crosses_this_far_from_the_axis_A": 0.7, "higher_paths_tops_eV": [4.19, 4.19]}, "structures": {"about": "Cartesian positions in Å, from r²SCAN+rVV10, of the guest and of 24 of the sheet's atoms about its way.", "cell": [[14.996, 0.0, 0.0], [-7.498, 12.987, 0.0], [0.0, 0.0, 14.0]], "empty": ["B -1.09 0.70 0.12", "B -2.47 2.87 -0.01", "N -1.21 2.15 -0.03", "B 1.24 -3.60 -0.13", "B 0.00 -1.43 -0.35", "N 1.23 -2.14 -0.17", "B 1.09 0.70 0.12", "N 2.39 0.00 0.14", "B 0.00 2.91 -0.05", "N 1.21 2.15 -0.03", "N 0.00 4.34 -0.08", "B 2.47 -1.44 0.01", "N 3.73 -2.16 0.04", "B 3.68 0.71 0.12", "B 2.47 2.87 -0.01", "N 3.72 2.15 0.07", "N -3.73 -2.16 0.03", "B -3.68 0.71 0.12", "N -2.39 0.00 0.14", "N -3.72 2.15 0.07", "B -1.24 -3.60 -0.13", "N 0.00 -4.33 -0.15", "B -2.47 -1.44 0.00", "N -1.23 -2.14 -0.17"], "landing_from_above": ["Au 0.00 0.00 1.93", "B -1.21 0.70 0.19", "B -2.49 2.87 0.02", "N -1.23 2.14 0.06", "B 1.24 -3.59 0.02", "B 0.00 -1.39 0.18", "N 1.24 -2.13 0.06", "B 1.21 0.70 0.18", "N 2.47 -0.01 0.05", "B 0.00 2.89 0.03", "N 1.23 2.14 0.05", "N 0.00 4.33 -0.01", "B 2.50 -1.44 0.03", "N 3.75 -2.16 -0.02", "B 3.73 0.72 0.02", "B 2.49 2.87 0.02", "N 3.74 2.16 0.02", "N -3.75 -2.16 -0.02", "B -3.73 0.72 0.02", "N -2.47 -0.01 0.06", "N -3.74 2.16 0.02", "B -1.24 -3.59 0.02", "N 0.00 -4.32 0.02", "B -2.50 -1.44 0.03", "N -1.24 -2.13 0.05"], "landing_from_below": ["Au 0.07 0.04 -2.03", "B -1.18 0.59 -0.03", "B -2.46 2.83 0.05", "N -1.20 2.07 0.03", "B 1.22 -3.55 0.05", "B -0.08 -1.32 -0.03", "N 1.20 -2.07 0.03", "B 1.35 0.78 -0.58", "N 2.51 0.01 -0.25", "B 0.01 2.86 -0.07", "N 1.27 2.17 -0.25", "N 0.00 4.30 0.02", "B 2.48 -1.42 -0.07", "N 3.73 -2.15 0.02", "B 3.76 0.73 -0.13", "B 2.52 2.89 -0.13", "N 3.76 2.17 -0.13", "N -3.78 -2.18 0.00", "B -3.74 0.71 0.00", "N -2.50 -0.03 -0.02", "N -3.73 2.14 0.03", "B -1.26 -3.59 0.00", "N -0.01 -4.30 0.03", "B -2.54 -1.46 -0.01", "N -1.28 -2.15 -0.02"], "top_of_the_path": ["Au -0.50 0.24 -1.06", "B -1.34 0.57 0.95", "B -2.47 2.89 -0.27", "N -1.23 2.27 -0.57", "B 1.25 -3.63 -0.03", "B -0.05 -1.58 -0.35", "N 1.24 -2.19 -0.23", "B 1.37 0.83 -0.61", "N 2.51 0.01 -0.40", "B -0.01 2.96 -0.42", "N 1.29 2.24 -0.47", "N 0.01 4.38 -0.17", "B 2.48 -1.44 -0.28", "N 3.73 -2.15 -0.14", "B 3.76 0.74 -0.23", "B 2.53 2.93 -0.23", "N 3.76 2.18 -0.18", "N -3.77 -2.19 0.27", "B -3.76 0.73 0.16", "N -2.55 -0.04 0.44", "N -3.72 2.15 -0.05", "B -1.26 -3.65 0.16", "N 0.00 -4.35 0.08", "B -2.53 -1.49 0.28", "N -1.28 -2.21 0.08"]}, "run_times": ["relaxation with r²SCAN+rVV10 in our DFT code (2 atoms): 4 s on 8 vCPUs (AMD EPYC).", "starting structures, relaxed by the learned potential PET-MAD-S 1.6 (71 atoms): 65 s on 4 vCPUs (AMD EPYC).", "r²SCAN+rVV10 relaxations in our DFT code, with searches for lower electronic states, 22 runs (71 to 72 atoms): 63 to 160 s each on 16 vCPUs (AMD EPYC).", "a search for resting places and paths, by the learned potential PET-MAD-S 1.6 (72 atoms): 785 s on 8 vCPUs (AMD EPYC).", "r²SCAN+rVV10 climbing elastic band in our DFT code, with a search for lower electronic states at its top, 4 runs (72 atoms): 298 to 441 s each on 16 vCPUs (AMD EPYC).", "single points in our DFT code, with searches for lower electronic states, by r²SCAN+rVV10, rev-vdW-DF2, RPBE, 5 runs (1 to 72 atoms): 49 to 168 s each on 16 vCPUs (AMD EPYC).", "HSE06+rVV10 single point in our DFT code, started from r²SCAN+rVV10's, with searches for lower electronic states, 5 runs (1 to 72 atoms): 19 to 31 s each on one H200.", "single points in our DFT code, with searches for lower electronic states, by r²SCAN+rVV10 (71 atoms): 60 s on 16 vCPUs (AMD EPYC).", "r²SCAN+rVV10 relaxation of the solid metal in our DFT code (1 atoms): 14 s on 8 vCPUs (AMD EPYC)."]}